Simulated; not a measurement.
{"formula": "BaBiO3", "space_group": "P2_1/c", "property": "Bader charges", "method": {"name": "r²SCAN, with Bader's analysis of the density", "program": "our DFT code", "known_error": "In our tests on over 100 crystals, our DFT code's and VASP's mean charges of an element differed by 0.01 e in the median, and by about 0.3 e at most, in perchlorates, where our DFT code's match a calculation with all the electrons."}, "notes": ["Sites are numbered by element in the order of the structure's list, and are given only where an element's atoms differ by 0.05 e or more.", "A Bader charge is not an oxidation state: in a salt it's usually smaller, and in an alloy it also counts how the atoms share the space.", "Our own script averages the atoms' charges, and gives any maximum of the density on a bond between two like atoms of a non-metal or metalloid to those atoms.", "The values leave out spin–orbit coupling."], "caution": "The crystal's structure or ground state is in some doubt; see the notes after the results.", "values": {"mean_charges_e": {"Ba": 1.6, "Bi": 2.25, "O": -1.28}, "charges_of_unlike_sites_e": {"Bi1": 2.49, "Bi2": 2.02}, "mean_basin_volumes_Å3": {"Ba": 23.9, "Bi": 14.5, "O": 14.8}}, "structure": {"cell": {"a": 6.2, "b": 6.155, "c": 10.645, "beta": 125.31}, "sites": [["Ba", "4e", 0.243, 0.0103, 0.7491], ["Bi", "2a", 0, 0, 0], ["Bi", "2d", 0.5, 0, 0.5], ["O", "4e", 0.187, 0.2455, 0.461], ["O", "4e", 0.2127, 0.7295, 0.4616], ["O", "4e", 0.3102, 0.0071, 0.2395]], "relaxed_in": "r²SCAN", "starting_structure": "a measured one from the Crystallography Open Database"}, "ground_state": {"method": "r²SCAN", "program": "our DFT code", "energy_above_hull_meV_per_atom": 0, "magnetic_order": "none"}, "notes_on_the_results": {"notes": ["The remaining notes are on the crystal's structure and ground state.", "In r²SCAN, a gap as narrow as this crystal's is often half the real one, or less."]}, "run_times": {"this_property": ["Our DFT code, r²SCAN single point with Bader charges (20 atoms, 108 k-points): 12 s on 16 vCPUs (AMD EPYC)."]}}